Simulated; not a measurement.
{"formula": "ErBi2O4Cl", "space_group": "P4/mmm", "property": "a calculation that gave no result", "of": {"calculation": "the study of a defect in DD-RSH-CAM", "settings": {"put": "vacancy", "on": "Cl"}}, "method": {"name": "the study of a defect in DD-RSH-CAM, for the crystal as relaxed in r²SCAN", "program": "VASP 6.6.1"}, "notes": ["The remaining notes are on the crystal's structure and ground state.", "Er is calculated as trivalent, with its 4f electrons held in the core, so their moment and levels are left out. Its PAW file is pslibrary's, regenerated with an added f projector that was set by agreement with VASP.", "The gap in r²SCAN is typically 20 to 30% too narrow, by our tests.", "With spin–orbit coupling a gap in r²SCAN is usually too narrow, so it needn't be nearer the real one than the gap without.", "The ground state's values with spin–orbit coupling are our DFT code's without it, plus the changes that VASP finds in r²SCAN, since our DFT code can't add it with our PAW files that hold 4f electrons in the core."], "caution": "The crystal's structure or ground state is in some doubt; see the notes after the results.", "structure": {"cell": {"a": 3.84, "c": 8.956}, "sites": [["Er", "1a", 0, 0, 0], ["Bi", "2h", 0.5, 0.5, 0.2761], ["O", "4i", 0, 0.5, 0.1513], ["Cl", "1b", 0, 0, 0.5]], "relaxed_in": "r²SCAN", "starting_structure": "a measured one from the Crystallography Open Database"}, "ground_state": {"method": "r²SCAN", "program": "our DFT code", "energy_above_hull_meV_per_atom": 0, "magnetic_order_without_4f_moments": "none"}, "notes_on_the_results": {"notes": ["Not enough of the hybrid's runs finished soundly to give an energy.", "The remaining notes are on the crystal's structure and ground state.", "The ground state's band edges weren't searched for again with spin–orbit coupling, so its gap with that may be too wide."]}, "run_times": {"this_calculation": ["Our DFT code, r²SCAN DFPT permittivity and Born charges with their ground state (8 atoms, 100 k-points, 400-point k-mesh for the field's response in a reduced basis, 1,176-point k-mesh for the sum of the electric susceptibility): 2.2 min on 4 vCPUs (AMD EPYC).", "Our DFT code, RPA@r²SCAN dielectric matrix at one q-point with its ground state (8 atoms, 4 k-points, 1,185 empty bands, 150 eV screening cutoff): 14 s on 16 vCPUs (AMD EPYC).", "Our DFT code, DD-RSH-CAM single point (8 atoms, 72 k-points): 21 s on 16 vCPUs (AMD EPYC).", "Our DFT code, DD-RSH-CAM's screened stand-in single point with band energies (8 atoms, 72 k-points, bands at 2 k-points): 45 s on 16 vCPUs (AMD EPYC).", "Our DFT code, r²SCAN single point, 2 runs (8 atoms): 7 s (72 k-points) and 8 s (294 k-points) on 4 vCPUs (AMD EPYC).", "Our DFT code, HSE06 single point with band energies (8 atoms, 72 k-points, bands at 2 k-points): 31 s on 16 vCPUs (AMD EPYC).", "Our DFT code, r²SCAN single point with band energies (8 atoms, 128 k-points, bands at 4 k-points): 10 s on 4 vCPUs (AMD EPYC).", "Our DFT code, r²SCAN DFPT Γ-point phonons, permittivity and Born charges with their ground state (8 atoms, 100 k-points, 400-point k-mesh for the field's response in a reduced basis, 1,176-point k-mesh for the sum of the electric susceptibility): 99 s on 16 vCPUs (AMD EPYC).", "pydefect, finite-size charge corrections, 4 runs: 2 to 3 s each on 4 vCPUs (AMD EPYC), summing to 9 s."]}}